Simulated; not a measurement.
{"formula": "Y2Fe14B", "space_group": "P4_2/mnm", "property": "a calculation that gave no result", "of": "relaxed structure and ground state", "method": {"name": "vdW-DF-cx", "program": "VASP 6.6.1", "in_general": "The crystal is relaxed with density functional theory in VASP, a plane-wave PAW code, using vdW-DF-cx, a nonlocal van der Waals functional, with spin. DFT starts from a learned potential's guess (PET-MAD or PET-OMat) where that lies near the starting structure, and from the starting structure too where the guess goes far. A few collinear magnetic orders are tried wherever a moment survives, and the relaxation keeps the starting symmetry unless such an order lowers it. All this is at 0 K, for perfectly ordered crystals, without zero-point energy, spin–orbit coupling or a Hubbard U. VASP gives the energies, forces and stresses, and our own optimiser moves the atoms and the cell, with the stress corrected for the finite cutoff."}, "notes": ["Its times may leave out other runs that it had begun."], "structure": {"relaxed_in": null, "starting_structure": "a measured one from the Crystallography Open Database", "before_relaxation": {"space_group": "P4_2/mnm", "cell": {"a": 8.758, "c": 12.005}, "sites": [["Y", "4f", 0.143, 0.143, 0], ["Y", "4g", 0.27, 0.73, 0], ["Fe", "4c", 0, 0.5, 0], ["Fe", "4e", 0, 0, 0.385], ["Fe", "8j", 0.182, 0.182, 0.254], ["Fe", "8j", 0.402, 0.402, 0.295], ["Fe", "16k", 0.037, 0.64, 0.176], ["Fe", "16k", 0.067, 0.724, 0.372], ["B", "4f", 0.377, 0.377, 0]]}}, "notes_on_the_results": {"notes": ["It was stopped before it finished."]}, "run_times": {"this_calculation": ["The learned potential PET-OMat, first guess at the structure, which DFT may not use (68 atoms): 11 s on 4 vCPUs (AMD EPYC).", "VASP, vdW-DF-cx single point (68 atoms, 8 k-points, spin-polarised, light settings): 40 min on 32 vCPUs (Intel Xeon).", "The learned potential PET-OMat, finite-difference Hessian to precondition DFT's relaxation (68 atoms): 18 s on 4 vCPUs (AMD EPYC).", "VASP, vdW-DF-cx relaxation, unfinished (68 atoms, 36 k-points, spin-polarised): 5.0 h on 32 vCPUs (AMD EPYC).", "Together these used 181 vCPU-hours."]}}